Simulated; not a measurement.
{"formula": "Tl3ThF7", "space_group": "Cm", "property": "Bader charges", "method": {"name": "r²SCAN, with Bader's analysis of the density", "program": "our DFT code", "known_error": "In our tests on over 100 crystals, our DFT code's and VASP's mean charges of an element differed by 0.01 e in the median, and by about 0.3 e at most, in perchlorates, where our DFT code's match a calculation with all the electrons."}, "notes": ["A Bader charge is not an oxidation state: in a salt it's usually smaller, and in an alloy it also counts how the atoms share the space.", "Our own script averages the atoms' charges, and gives any maximum of the density on a bond between two like atoms of a non-metal or metalloid to those atoms.", "The values leave out spin–orbit coupling.", "The remaining notes are on the crystal's structure and ground state.", "Without spin–orbit coupling, the gap in r²SCAN of a halide of Tl or Pb is typically about 10% too narrow.", "With spin–orbit coupling a gap in r²SCAN is usually too narrow, so it needn't be nearer the real one than the gap without."], "values": {"mean_charges_e": {"Tl": 0.88, "Th": 2.99, "F": -0.8}, "mean_basin_volumes_Å3": {"Tl": 30.7, "Th": 18.0, "F": 16.3}}, "structure": {"cell": {"a": 8.57, "b": 8.52, "c": 7.136, "beta": 118.4}, "sites": [["Tl", "2a", 0, 0, 0], ["Tl", "4b", 0.0118, 0.2481, 0.477], ["Th", "2a", 0.4615, 0, 0.9438], ["F", "2a", 0.1521, 0, 0.7701], ["F", "2a", 0.3756, 0, 0.203], ["F", "2a", 0.607, 0, 0.7436], ["F", "4b", 0.1536, 0.3219, 0.1682], ["F", "4b", 0.3746, 0.2308, 0.7496]], "relaxed_in": "r²SCAN", "starting_structure": "a calculated one from the Alexandria database"}, "ground_state": {"method": "r²SCAN", "program": "our DFT code", "energy_above_hull_meV_per_atom": 40, "magnetic_order": "none"}, "notes_on_the_results": {"notes": ["The basins leave out 2% of the cell, where the density is under 0.001 electrons per bohr³.", "The remaining notes are on the crystal's structure and ground state.", "The crystal lies 40 meV per atom above another structure of this formula, one from the Materials Project in space group Cmcm."]}, "run_times": {"this_property": ["Our DFT code, r²SCAN single point with Bader charges (11 atoms, 175 k-points): 58 s on 4 vCPUs (Intel Xeon)."]}}